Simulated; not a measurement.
{"formula": "HfCoNiZn", "space_group": "F-43m", "property": "relaxed structure and formation energy", "method": {"name": "r²SCAN", "program": "dft", "known_error": "On magnetic metals in our tests, it missed measured formation enthalpies by 0.08 eV per atom and volumes by 2% on average. Its competing phases and elements may have used any of our builds. Put on one zero, their energies agreed within 0.13 meV per atom in nine of ten, but about one magnetic run in fifty ended in another state."}, "notes": ["A learned potential took the relaxation's first steps, and DFT finished it. No distortion of lower symmetry was looked for, except any that an order of spins or orbitals brings, so the crystal may be unstable against one.", "The values with spin–orbit coupling rest on a further run, with no atom moved and the spins started along c. All the others leave it out.", "The hull is built from a list of measured and predicted phases of these elements, in the same method. Most of those were relaxed by a learned potential and then loosely by DFT, which in a few left the potential's cell as it was.", "In our tests the cohesive energies of 22 transition metals missed by 0.4 eV per atom on average, and a compound carries its elements' errors in proportion.", "The states at the Fermi level are averaged over about 0.1 eV.", "Our list of phases has no other structure of this formula, so none was compared.", "r²SCAN puts the magnetic metals Cr, Fe and Co too low in energy beside many of their compounds, so one that has been made can seem unstable, most of all where that element is among its competing phases. In our tests, the formation energies of CoSb, Co₂P, Zr₂Co, HfCo₂, FeGe, FeSi and Cr₃Si lay about 0.1 to 0.2 eV per atom above measured ones, but those of Pt's alloys with Cr or Fe (CrPt₃, FePt, FePt₃ and Fe₃Pt) lay about as far below.", "r²SCAN can give a metal moments that are too large, or that the real one lacks, and can choose the wrong order."], "values": {"formation_energy_eV_per_atom": -0.352, "energy_above_hull_meV_per_atom": 0, "cohesive_energy_eV_per_atom": 4.66, "band_gap_eV": 0.0, "states_at_fermi_level_per_eV_per_atom": 0.37, "unenhanced_sommerfeld_coefficient_mJ_per_K2_per_mol_of_atoms": 0.87, "density_g_per_cm3": 11.02, "volume_Å3_per_atom": 13.62, "magnetic_order": "antiferromagnetic", "kind_of_order_is_decided_in_this_method": true, "net_moment_μB_per_formula_unit": 0.0, "formation_energy_with_spin_orbit_eV_per_atom": -0.357, "band_gap_with_spin_orbit_eV": 0.0, "states_at_fermi_level_with_spin_orbit_per_eV_per_atom": 0.37, "dimensions_of_bonding": 3, "is_polar": false, "nearest_neighbours_Å": {"Hf–Co": 2.61, "Ni–Zn": 2.61}, "neighbours": {"Hf": "4 Co at 2.61 Å, 4 Ni at 2.61 Å and 6 Zn at 3.01 Å", "Co": "4 Hf at 2.61 Å, 4 Zn at 2.61 Å and 6 Ni at 3.01 Å", "Ni": "4 Zn at 2.61 Å, 4 Hf at 2.61 Å and 6 Co at 3.01 Å", "Zn": "4 Ni at 2.61 Å, 4 Co at 2.61 Å and 6 Hf at 3.01 Å"}, "lowest_mixture_of_other_formulas": [{"formula": "HfNiZn", "space_group": "P-62m", "share_of_atoms": 0.418, "formation_energy_eV_per_atom": -0.44, "structure_is_from": "Alexandria"}, {"formula": "Hf6Co23", "space_group": "Fm-3m", "share_of_atoms": 0.315, "formation_energy_eV_per_atom": -0.211, "structure_is_from": "the Materials Project"}, {"formula": "HfNi2Zn", "space_group": "P6_3/mmc", "share_of_atoms": 0.182, "formation_energy_eV_per_atom": -0.435, "structure_is_from": "OQMD"}, {"formula": "Ni16Zn53", "space_group": "Cmce", "share_of_atoms": 0.085, "formation_energy_eV_per_atom": -0.201, "structure_is_from": "the Materials Project"}], "energy_above_that_mixture_meV_per_atom": -5}, "structure": {"cell": {"a": 6.018}, "sites": [["Hf", "4a", 0, 0, 0], ["Co", "4c", 0.25, 0.25, 0.25], ["Ni", "4d", 0.75, 0.75, 0.75], ["Zn", "4b", 0.5, 0.5, 0.5]], "relaxed_in": "r²SCAN", "before_relaxation": {"source": "a calculated one from the Open Quantum Materials Database", "space_group": "F-43m", "cell": {"a": 6.025}, "sites": [["Hf", "4a", 0, 0, 0], ["Co", "4c", 0.25, 0.25, 0.25], ["Ni", "4d", 0.75, 0.75, 0.75], ["Zn", "4b", 0.5, 0.5, 0.5]]}}, "notes_on_the_results": {"notes": ["The formation energy is relative to hcp Hf, ferromagnetic fcc Co (lower in r²SCAN than its usual form), ferromagnetic fcc Ni and hcp Zn."]}, "run_times": {"relaxation_and_ground_state": ["The learned potential PET-OMat, first guess at the structure, which DFT may not use (4 atoms): 10 s on 4 vCPUs (AMD EPYC).", "r²SCAN single point, 7 runs: from 6 s (4 atoms, 9×9×9 k-mesh, light settings) to 43 s (8 atoms, 768 k-points, spin-polarised) on 4 vCPUs (AMD EPYC), summing to 2.0 min.", "r²SCAN single point (16 atoms, 256 k-points, spin-polarised, light settings): 13 s on 16 vCPUs (AMD EPYC).", "r²SCAN relaxation (4 atoms, 9×9×9 k-mesh, spin-polarised, 4 steps): 13 s on 4 vCPUs (AMD EPYC).", "r²SCAN relaxation (4 atoms, 16×16×16 k-mesh, spin-polarised, 2 steps): 11 s on 16 vCPUs (AMD EPYC).", "r²SCAN single point with band energies (8 atoms, 768 k-points, bands at 207 k-points, spin-polarised): 30 s on 16 vCPUs (AMD EPYC).", "r²SCAN single point with density of states (8 atoms, 245 k-points, 1,960-point k-mesh for the density of states, spin-polarised): 19 s on 16 vCPUs (AMD EPYC).", "r²SCAN+SOC single point with density of states (8 atoms, 245 k-points, 1,960-point k-mesh for the density of states): 46 s on 16 vCPUs (AMD EPYC).", "Together these used 41 vCPU-minutes."]}}